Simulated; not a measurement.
{"formula": "LaRu4Sb12", "space_group": "Im-3", "property": "relaxed structure and ground state", "method": {"name": "B3LYP", "program": "dft", "in_general": "The crystal is relaxed with density functional theory in a plane-wave PAW code, using B3LYP, a hybrid functional that was fitted to molecules, with a fifth of exact exchange, with spin. DFT starts from a learned potential's guess (PET-MAD or PET-OMat) where that lies near the starting structure, and from the starting structure too where the guess goes far. A few collinear magnetic orders are tried wherever a moment survives, and the relaxation keeps the starting symmetry unless such an order lowers it. All this is at 0 K, for perfectly ordered crystals, without zero-point energy, spin–orbit coupling, a Hubbard U or long-range dispersion forces. Here r²SCAN relaxes each crystal first and searches its magnetic orders. B3LYP then relaxes it again on a coarser k-mesh, and its energy is corrected to the usual mesh by the change that r²SCAN shows between the two. In HSE06, where we tested it, that leaves an error of about 2 meV per atom in an insulator, and up to 20 in a metal. Where both functionals give a crystal no moments and a gap of over 0.15 eV, and r²SCAN shows that the coarser mesh displaces its structure, that is corrected in the same way."}, "notes": ["B3LYP began from r²SCAN's result, and ran on a coarser k-mesh. Its energy is corrected to the usual mesh by the change that r²SCAN shows between the two, which in a metal leaves it uncertain by 5 to 20 meV per atom."], "structure": {"cell": {"a": 9.446}, "sites": [["La", "2a", 0, 0, 0], ["Ru", "8c", 0.25, 0.25, 0.25], ["Sb", "24g", 0, 0.1575, 0.3414]], "relaxed_in": "B3LYP", "starting_structure": "a calculated one from the Materials Project", "before_relaxation": {"space_group": "Im-3", "cell": {"a": 9.337}, "sites": [["La", "2a", 0, 0, 0], ["Ru", "8c", 0.25, 0.25, 0.25], ["Sb", "24g", 0, 0.1586, 0.3412]]}}, "values": {"volume_Å3_per_atom": 24.79, "density_g_per_cm3": 7.9, "band_gap_eV": 0.0, "magnetic_order": "none"}, "notes_on_the_results": {"notes": ["Relaxed LaRu₄Sb₁₂: space group Im-3, 17 atoms in the primitive cell, 24.79 Å³ per atom, 7.90 g/cm³", "Neighbours: La has 12 Sb at 3.55 Å [distorted icosahedron]. Ru has 6 Sb at 2.66 Å [octahedron, angles 84 to 96°]. Sb has 2 Ru at 2.66 Å (125° apart), 2 Sb at 2.97 and 3.00 Å and 1 La at 3.55 Å.", "Elemental Sb couldn't be calculated in B3LYP, so there is no formation energy.", "Magnetism: no moments. No lower state with moments came from a search in r²SCAN, or from a start with high spins in B3LYP.", "r²SCAN had relaxed the crystal to 23.94 Å³ per atom.", "Band gap (B3LYP): none, so it is a metal."]}, "run_times": {"this_calculation": ["r²SCAN single point, 6 runs (17 atoms): from 7 s (3×3×3 k-mesh) to 21 s (5×5×5 k-mesh, spin-polarised, light settings) on 4 vCPUs, summing to 88 s.", "r²SCAN relaxation (17 atoms, 5×5×5 k-mesh, 5 steps): 12 s on 16 vCPUs (AMD EPYC).", "B3LYP single point, 3 runs (17 atoms, 3×3×3 k-mesh): from 2.1 min to 6.0 min (spin-polarised) on 16 vCPUs, summing to 12 min.", "B3LYP relaxation (17 atoms, 3×3×3 k-mesh, 5 steps): 6.2 min on 16 vCPUs (AMD EPYC).", "Together these used 5.1 vCPU-hours."]}}